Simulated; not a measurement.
{"material": "amorphous SiO₂/largely crystalline HfO₂ with an oxide layer of 75% Li and 25% Sc", "family": "dipole layers between amorphous silica and largely crystalline hafnia", "design": {"dopant": "Li", "codopant": "Sc", "share": 25}, "added_cations_1e14_per_cm2": {"Li": 5.44, "Sc": 1.81}, "method": "Learned potentials made this structure. NEP89 quenched the two films, and PET-MAD relaxed them, and then, with every mass set to 25 u, melted the middle of the stack at 5000 K, held it at 3200 K for 4.5 ps, cooled it to 1400 K in 9 ps and then to 100 K, and relaxed it. r²SCAN at 500 eV (PAW, Γ point, dipole correction) then relaxed it for up to 12 steps, towards 0.12 eV/Å. Atoms tagged 0 stayed where the potentials put them, and those tagged 2 moved as one body. The undoped stacks' and crystalline oxides' values were calculated beforehand in the DFT code, with the same PAW files. A threshold shift is the vacuum step of a blank, which is the same stack with a layer of HfO₂, less this stack's.", "check_against_measurements": "This method missed its check: for six elements, differences between mean shifts were 0.32 V off, where 0.25 was allowed and predicting no change gives 0.44. That supports a large change's direction, and not its size. The other quantities are unchecked. No measured shift was compared for Li. Measured with Sc alone, in other stacks: −0.05 V for a whole film of its oxide, with fixed charge taken out (Adachi et al., ECS Transactions 11(4), 157, 2007).", "limits": "There is no silicon channel, gate metal or fixed charge, and the layer was put at the interface by hand. The potentials have no explicit long-range electrostatics. PET-MAD's energies favour large dipoles more than r²SCAN's do, so it probably exaggerates differences between layers. The slab's free faces can set its gap. The melt's height is fixed by an assumed volume for each oxide, which the added thickness mostly repeats.", "note": "This is one small glass. Its step scatters from glass to glass by 0.6 to 1.2 V, depending on the layer, so only the mean of many is a prediction. A state's shares are as the DFT code divides it among the atoms, and another division would give other shares.", "zero_of_the_shifts": "The blank only adds HfO₂ to HfO₂, which should shift nothing, yet its vacuum step lies 0.26 ± 0.05 V from that of the stack with no layer, for an unknown cause. So the zero of these shifts is unsure by about that much, and those from the blank were mostly more negative than the measured ones.", "threshold_shift_of_all_cells_V": {"mean": -0.676, "standard_error": 0.066, "cells": 127, "mean_from_the_stack_with_no_layer": -0.414}, "r2SCAN": {"vacuum_step_hafnia_less_silica_eV": -0.407, "slab_gap_eV": 4.381, "highest_filled_state_shares": {"Si": 0.02, "O": 0.94, "Hf": 0.01, "Sc": 0.02, "Li": 0.0}, "lowest_empty_state_shares": {"Si": 0.0, "O": 0.4, "Hf": 0.6, "Sc": 0.0, "Li": 0.0}, "threshold_shift_V": -1.506, "largest_force_left_eV_per_angstrom": 0.1, "dopants": {"Li": {"effective_coordination_number": 2.65, "oxygen_bond_angstrom": 1.922, "share_of_its_oxygens_on_Si": 0.73, "share_of_its_oxygens_on_Hf": 0.4}, "Sc": {"effective_coordination_number": 4.33, "oxygen_bond_angstrom": 2.039, "share_of_its_oxygens_on_Si": 0.67, "share_of_its_oxygens_on_Hf": 0.44}}, "Si_O_Si_bridges": 41, "oxygens_on_one_Si": 14, "O_O_bonds": 0}, "structure_from_the_learned_potentials": {"cell_angstrom": [10.5, 10.5, 28.0], "elements": "Si Si O O O O Si Si O Si Si Si O O Si O O O O O Si Si Si O Si Si O O Si Si O Si O O O O O Si Si O O O O O O O O O O O Si O Si O O O Si O O O Si O O O O O O O O Si Si O O O O O O O O Hf Hf O Hf Hf O O Hf O O Hf Hf O O O Hf O O O O O O O Hf O O Hf Hf Hf Hf O O Hf Hf O O O Hf Hf O O O O O O Hf O O Hf Hf O O O O Hf O O Hf O O O Hf O Hf O Sc O O O Li Li Li Sc O O O Li Li Li", "tags": "01010001011101111101010101100000111011110001101110110101101000011001101012222211222222211221121212121111111222211221222111212212121221111122111111111111111111", "positions_angstrom": [[0.085, 1.847, 6.469], [1.151, 8.234, 9.526], [5.733, 1.923, 9.132], [1.485, 2.366, 11.806], [9.48, 2.924, 5.838], [9.494, 8.159, 6.409], [8.336, 3.964, 6.465], [1.52, 9.171, 12.436], [6.788, 7.422, 6.179], [2.37, 1.699, 13.08], [6.811, 2.232, 10.306], [5.371, 7.936, 14.355], [6.843, 3.628, 5.89], [3.357, 6.081, 11.982], [4.655, 6.997, 11.504], [3.94, 2.101, 12.815], [7.103, 3.8, 10.691], [10.409, 9.045, 12.606], [8.656, 5.58, 6.36], [5.171, 6.519, 15.107], [0.212, 9.227, 6.76], [10.34, 2.299, 11.606], [4.4, 2.756, 8.736], [10.1, 0.726, 11.201], [8.275, 7.118, 6.841], [8.832, 7.482, 9.905], [1.722, 9.031, 10.803], [4.267, 8.167, 5.398], [3.259, 9.254, 6.148], [3.869, 7.798, 8.516], [1.657, 8.867, 6.037], [5.261, 3.991, 6.151], [7.0, 8.224, 14.376], [8.363, 6.149, 10.667], [2.179, 7.977, 13.287], [4.216, 2.88, 5.526], [5.8, 5.868, 11.339], [8.266, 7.841, 15.292], [7.274, 5.22, 11.475], [3.569, 3.306, 9.96], [1.594, 2.156, 5.92], [10.28, 0.24, 6.273], [2.362, 7.375, 8.944], [4.573, 7.758, 10.029], [2.135, 0.079, 12.931], [8.092, 7.309, 8.461], [8.24, 1.736, 9.661], [5.933, 0.787, 14.179], [6.223, 1.481, 11.596], [3.715, 9.208, 7.718], [5.575, 1.861, 13.064], [8.659, 8.919, 10.645], [5.203, 6.975, 6.077], [7.96, 5.271, 12.916], [8.313, 3.641, 8.045], [8.242, 10.473, 12.887], [9.27, 9.941, 11.831], [0.012, 2.103, 8.07], [10.456, 7.168, 9.868], [4.516, 6.73, 7.516], [3.172, 1.799, 6.197], [5.078, 5.465, 5.451], [3.427, 1.845, 7.808], [9.418, 2.918, 12.71], [10.225, 3.3, 10.215], [3.462, 0.288, 5.64], [4.916, 3.97, 7.763], [4.633, 9.061, 15.228], [9.097, 9.242, 15.316], [9.313, 2.744, 8.939], [2.204, 6.324, 13.23], [0.502, 9.185, 8.378], [3.051, 7.657, 16.986], [4.254, 4.204, 20.79], [1.778, 2.449, 22.547], [4.587, 5.954, 22.601], [9.836, 2.447, 22.602], [1.778, 5.952, 22.548], [7.996, 4.221, 16.896], [9.417, 5.885, 17.229], [3.144, 9.451, 21.074], [7.026, 9.453, 22.546], [5.732, 7.7, 22.176], [0.48, 4.196, 22.177], [4.254, 0.702, 20.79], [1.726, 7.702, 20.589], [0.479, 7.698, 22.176], [5.573, 9.28, 18.323], [0.414, 9.482, 18.796], [0.482, 0.697, 22.177], [8.395, 9.45, 21.074], [2.705, 4.069, 16.841], [2.824, 5.882, 18.894], [9.506, 0.698, 20.789], [4.088, 2.46, 17.324], [6.977, 7.698, 20.589], [5.24, 0.822, 16.968], [1.778, 9.449, 22.547], [0.006, 7.696, 17.104], [7.028, 5.953, 22.549], [9.055, 6.447, 15.134], [0.017, 4.204, 16.792], [6.584, 4.292, 18.327], [5.526, 6.146, 18.098], [2.87, 2.46, 18.948], [1.595, 7.64, 18.47], [1.464, 4.222, 18.469], [3.143, 5.953, 21.075], [5.729, 0.7, 22.177], [4.586, 9.45, 22.601], [7.024, 2.449, 22.546], [3.993, 9.615, 17.027], [9.453, 9.487, 17.404], [9.837, 5.948, 22.599], [1.726, 4.2, 20.591], [7.951, 0.549, 16.983], [8.393, 2.447, 21.075], [8.394, 5.948, 21.074], [4.584, 2.454, 22.602], [8.099, 9.418, 18.972], [0.009, 0.7, 16.926], [2.895, 9.472, 18.891], [9.504, 4.196, 20.79], [5.56, 2.532, 18.755], [3.144, 2.453, 21.074], [6.976, 0.7, 20.59], [8.071, 2.408, 18.86], [5.729, 4.202, 22.178], [9.284, 2.47, 17.21], [6.974, 4.202, 20.591], [8.07, 5.952, 18.887], [1.727, 0.703, 20.589], [9.505, 7.699, 20.787], [6.704, 7.661, 18.569], [8.876, 2.098, 15.192], [0.317, 5.887, 18.721], [6.643, 0.714, 18.467], [2.644, 5.69, 14.669], [4.255, 7.702, 20.788], [9.836, 9.448, 22.601], [1.449, 0.725, 18.488], [0.331, 2.48, 18.656], [3.921, 5.799, 16.475], [2.747, 0.751, 16.92], [7.754, 0.357, 14.747], [5.198, 4.076, 16.764], [0.82, 5.742, 12.676], [6.25, 3.262, 13.507], [3.905, 4.14, 11.549], [0.368, 1.26, 15.088], [9.659, 6.137, 13.388], [8.078, 3.618, 14.047], [1.77, 2.262, 14.427], [5.006, 7.973, 12.746], [7.867, 7.727, 16.908], [1.675, 4.007, 15.183], [1.913, 2.587, 9.899], [0.068, 5.4, 11.019]]}, "structure_after_r2SCAN": {"cell_angstrom": [10.5, 10.5, 28.0], "elements": "Si Si O O O O Si Si O Si Si Si O O Si O O O O O Si Si Si O Si Si O O Si Si O Si O O O O O Si Si O O O O O O O O O O O Si O Si O O O Si O O O Si O O O O O O O O Si Si O O O O O O O O Hf Hf O Hf Hf O O Hf O O Hf Hf O O O Hf O O O O O O O Hf O O Hf Hf Hf Hf O O Hf Hf O O O Hf Hf O O O O O O Hf O O Hf Hf O O O O Hf O O Hf O O O Hf O Hf O Sc O O O Li Li Li Sc O O O Li Li Li", "tags": "01010001011101111101010101100000111011110001101110110101101000011001101012222211222222211221121212121111111222211221222111212212121221111122111111111111111111", "positions_angstrom": [[0.085, 1.847, 6.469], [1.109, 8.181, 9.496], [5.733, 1.923, 9.132], [1.463, 2.356, 11.793], [9.48, 2.924, 5.838], [9.494, 8.159, 6.409], [8.336, 3.964, 6.465], [1.484, 9.12, 12.419], [6.788, 7.422, 6.179], [2.352, 1.617, 13.014], [6.825, 2.218, 10.277], [5.201, 7.649, 14.21], [6.843, 3.628, 5.89], [3.21, 5.99, 11.832], [4.533, 6.884, 11.401], [3.887, 2.11, 12.732], [7.131, 3.789, 10.596], [10.385, 9.162, 12.666], [8.656, 5.58, 6.36], [4.928, 6.213, 14.888], [0.212, 9.227, 6.76], [10.305, 2.378, 11.671], [4.4, 2.756, 8.736], [10.009, 0.816, 11.276], [8.275, 7.118, 6.841], [8.825, 7.468, 9.895], [1.621, 8.963, 10.793], [4.267, 8.167, 5.398], [3.259, 9.254, 6.148], [3.869, 7.798, 8.516], [1.657, 8.867, 6.037], [5.261, 3.991, 6.151], [6.829, 7.828, 14.119], [8.274, 6.206, 10.72], [2.061, 7.864, 13.242], [4.216, 2.88, 5.526], [5.658, 5.73, 11.25], [8.057, 7.511, 15.088], [7.175, 5.186, 11.414], [3.571, 3.308, 9.958], [1.594, 2.156, 5.92], [10.28, 0.24, 6.273], [2.362, 7.375, 8.944], [4.574, 7.739, 9.995], [2.223, -0.007, 12.829], [8.092, 7.309, 8.461], [8.243, 1.705, 9.62], [5.722, 0.57, 14.025], [6.22, 1.509, 11.574], [3.715, 9.208, 7.718], [5.5, 1.783, 13.027], [8.774, 8.936, 10.568], [5.203, 6.975, 6.077], [7.744, 5.148, 12.881], [8.313, 3.641, 8.045], [8.064, 10.332, 12.747], [9.244, 9.959, 11.802], [0.012, 2.103, 8.07], [10.427, 7.076, 9.766], [4.516, 6.73, 7.516], [3.172, 1.799, 6.197], [5.078, 5.465, 5.451], [3.427, 1.845, 7.808], [9.489, 3.068, 12.814], [10.184, 3.331, 10.227], [3.462, 0.288, 5.64], [4.916, 3.97, 7.763], [4.545, 8.766, 15.143], [8.837, 8.932, 15.132], [9.313, 2.744, 8.939], [2.036, 6.22, 13.054], [0.502, 9.185, 8.378], [2.753, 7.359, 16.763], [3.878, 3.888, 20.556], [1.402, 2.133, 22.314], [4.211, 5.638, 22.368], [9.461, 2.13, 22.368], [1.402, 5.635, 22.314], [7.673, 3.924, 16.576], [9.113, 5.588, 17.058], [2.768, 9.135, 20.841], [6.651, 9.136, 22.312], [5.356, 7.384, 21.942], [0.104, 3.88, 21.943], [3.878, 0.386, 20.557], [1.351, 7.385, 20.355], [0.104, 7.381, 21.942], [5.24, 8.977, 18.136], [0.077, 9.182, 18.597], [0.107, 0.381, 21.944], [8.019, 9.134, 20.841], [2.392, 3.824, 16.63], [2.484, 5.586, 18.682], [9.131, 0.382, 20.556], [3.74, 2.162, 17.068], [6.601, 7.381, 20.355], [4.904, 0.524, 16.764], [1.402, 9.133, 22.314], [-0.299, 7.392, 16.915], [6.652, 5.636, 22.315], [8.864, 6.113, 14.97], [-0.302, 3.904, 16.588], [6.258, 3.965, 18.06], [5.2, 5.844, 17.848], [2.522, 2.149, 18.698], [1.284, 7.336, 18.249], [1.136, 3.917, 18.243], [2.767, 5.637, 20.841], [5.354, 0.384, 21.943], [4.21, 9.134, 22.368], [6.649, 2.133, 22.313], [3.681, 9.304, 16.834], [9.14, 9.185, 17.211], [9.462, 5.632, 22.366], [1.351, 3.884, 20.358], [7.649, 0.269, 16.792], [8.018, 2.131, 20.842], [8.018, 5.632, 20.84], [4.208, 2.137, 22.369], [7.754, 9.092, 18.74], [-0.303, 0.391, 16.71], [2.553, 9.156, 18.672], [9.128, 3.88, 20.557], [5.2, 2.239, 18.514], [2.768, 2.136, 20.841], [6.601, 0.383, 20.356], [7.696, 2.156, 18.613], [5.353, 3.885, 21.944], [8.978, 2.149, 17.01], [6.598, 3.886, 20.358], [7.719, 5.619, 18.652], [1.351, 0.386, 20.356], [9.129, 7.383, 20.554], [6.374, 7.356, 18.334], [8.648, 1.84, 14.997], [-0.014, 5.578, 18.532], [6.289, 0.419, 18.239], [2.401, 5.466, 14.45], [3.88, 7.386, 20.554], [9.461, 9.132, 22.368], [1.123, 0.415, 18.259], [-0.01, 2.169, 18.448], [3.642, 5.513, 16.246], [2.412, 0.418, 16.689], [7.541, 0.132, 14.593], [4.886, 3.761, 16.518], [0.657, 5.727, 12.434], [6.159, 3.124, 13.62], [3.912, 4.049, 11.592], [0.248, 1.035, 14.943], [9.504, 5.84, 13.205], [7.934, 3.616, 14.19], [1.714, 2.073, 14.386], [4.81, 7.861, 12.637], [7.567, 7.398, 16.678], [1.388, 3.824, 14.981], [1.905, 2.652, 9.95], [-0.014, 5.332, 10.805]]}, "run_times": ["melt and quench of 2 cells with the learned potential PET-MAD, 64 runs (158 atoms): 2,094 to 6,253 s each on 4 vCPUs (AMD EPYC, Intel Xeon).", "r²SCAN relaxation, 127 runs (158 atoms): 86 to 1,004 s each on 16 vCPUs (AMD EPYC, Intel Xeon).", "HSE06 single point, 4 runs (158 atoms): 359 to 595 s each on 16 vCPUs (AMD EPYC, Intel Xeon)."]}